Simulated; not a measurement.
{"property": "migration barrier, by several methods", "host": "SiC", "host_structure": "4H", "defect": "interstitial Hf", "charge": 4, "unpaired_electrons": 0, "definition": "The highest point of the lowest path that was found on which the guest can travel without end in at least one direction, counted from the defect's lowest form (a form is a relaxed local minimum), at a fixed charge and spin. As for diffusion in equilibrium, the path needn't pass through that form, though a guest that starts there has to get out of it first. The guest may take a host atom's site while that atom stays beside it (within 3.3 Å for the lowest form, unless the path has a lower one, and about 4.7 Å on the way, or 0.3 Å more in the larger cell). It leaves out the energy to form the defect, and any trapping at others. That path is r²SCAN's, for travel within the (0 0 1) plane. A rough first look in r²SCAN tried the charges +4, +3, +2, +1 and 0. This one was taken as the lowest of those over part of the gap. It needn't be the stable one at a given Fermi level.", "in_every_method": "The structures are r²SCAN's, in fixed supercells on the host's r²SCAN lattice, and the other methods' values are at those. A method shares the doubts of those that it builds on. There is no zero-point, thermal or spin–orbit term, and the two functionals have no added dispersion term. The values are for supercells with no spin polarisation, and a state with opposite moments on two parts of the defect can be lower. A charged cell has a uniform background, and no correction, which would nearly cancel in a barrier.", "check_against_measurements": "Only the two functionals were set against measurements of anything like this defect. The search can miss a lower form or path, which no later method would mend, and a measured barrier can include trapping or be along a harder direction.", "methods": [{"method": "r²SCAN", "program": "dft", "how": "Plane-wave PAW DFT, on the host's r²SCAN lattice, with the supercell fixed and all atoms free. Forms were relaxed from many starts and joined by climbing-image elastic bands, in r²SCAN at 420 eV, in 96 sites with one mean-value k-point. The search then went on from its low forms and hops in 400 sites with one mean-value k-point. In all it took 140 relaxations and 124 bands in r²SCAN. r²SCAN's barrier is from single points on the deciding structures, at 520 eV with 2×2×2 k-points. Those runs were made earlier, and aren't among the times below.", "known_error": "It missed 10 loosely measured barriers of interstitials, most in nitrides, by 0.43 eV on average (at worst 1.15 too low).", "barrier_eV": 2.25}, {"method": "HSE06", "program": "dft", "how": "r²SCAN's value, plus the change from r²SCAN to HSE06 in self-consistent single points, in 96 sites at 520 eV with one mean-value k-point.", "known_error": "With its own structures it did about as well as r²SCAN on those.", "barrier_eV": 2.26}, {"method": "RPA+ on r²SCAN's orbitals", "program": "dft", "how": "r²SCAN's value, plus the change from r²SCAN to exact exchange with random-phase correlation and a local short-range correction, evaluated once on r²SCAN's orbitals. That is for the whole cell of 96 sites at 500 eV, without the cores' correlation, at the one k-point (½, ½, 0).", "known_error": "It wasn't checked on this sort of defect, and was no nearer than r²SCAN to other guests' measured barriers. Another k-point moved its change by up to 0.24 eV in a test with a small gap, and by 0.03 or less in four others.", "barrier_eV": 2.14, "each_run_with_its_scf": ["12.1 minutes on 32 vCPUs, with 18 GiB", "10.2 minutes on 32 vCPUs, with 17 GiB"]}, {"method": "RPA+ on HSE06's orbitals", "program": "dft", "how": "HSE06's value, plus the change from HSE06 to exact exchange with random-phase correlation and a local short-range correction, evaluated once on HSE06's orbitals. That is for the whole cell of 96 sites at 500 eV, without the cores' correlation, at the one k-point (½, ½, 0).", "known_error": "It wasn't checked on this sort of defect, and was no nearer than r²SCAN to other guests' measured barriers. Other k-points moved its change by up to 0.05 eV in five hops in Si and Ge.", "barrier_eV": 2.14, "each_run_with_its_scf": ["15.9 minutes on 32 vCPUs, with 22 GiB", "13.6 minutes on 32 vCPUs, with 22 GiB"]}, {"method": "CCSD(T) embedded in RPA+", "program": "dft", "how": "The value in RPA+ on HSE06's orbitals, plus the change when coupled cluster with singles, doubles and perturbative triples replaces it for a region around the defect, in the same cell and at the same k-point. It keeps about 8 to 11 virtual natural orbitals for each occupied one, with an MP2 correction for more. The rest of the crystal stays in RPA+.", "known_error": "It wasn't checked on this sort of defect, and was no nearer than r²SCAN to other guests' measured barriers. A larger region or more virtual orbitals moved it by up to 0.03 eV in five simple closed-shell hops.", "why_null": "It wasn't run, since a region of whole shells, with all the nearest neighbours of the atoms that change, would have over about 48 occupied orbitals, the limit that was set for these machines' memory.", "barrier_eV": null}], "structures": {"about": "r²SCAN's places in the smaller cell, in Å, of the atoms near the change, at the minimum and then at the saddle, where like atoms are paired by nearness. The saddle needn't lie beside the minimum, so the arrows needn't show a single hop, and an atom's periodic image may be nearer to the guest than the place that is shown.", "unit_cell_ang": [[3.078, 0.0, 0.0], [-1.539, 2.665, 0.0], [0.0, 0.0, 10.077]], "supercell_ang": [[0.0, 0.0, 10.077], [0.0, 10.661, 0.0], [-9.233, -5.33, 0.0]], "atoms": ["Hf 0.00 0.00 0.00 → 1.86 -0.20 1.50", "Si 3.06 -0.07 0.58 → 3.05 -0.11 -0.62", "Si -1.63 -0.95 1.82 → -0.34 -0.04 0.39", "C -1.87 -1.08 0.01 → -1.76 -1.00 -0.08", "C 4.57 -0.96 -0.05 → 4.54 -1.00 -0.11", "C -0.18 -0.10 2.49 → -0.07 -0.02 2.46", "C 1.71 -1.09 -0.10 → 1.32 -1.05 -0.32", "C -0.08 2.03 -0.11 → -0.14 1.72 -0.06", "C -1.65 -2.67 2.46 → -1.63 -2.71 2.46", "C -3.13 -0.09 2.46 → -3.17 -0.05 2.46", "C 3.01 -0.05 -2.60 → 2.99 -0.08 -2.48", "C 2.96 1.70 -0.04 → 2.92 1.66 -0.04", "C 2.97 -0.08 2.47 → 3.07 0.00 3.02", "Si 4.54 -0.95 -1.94 → 4.69 -1.07 -2.03", "Si 1.44 0.83 3.09 → 1.44 1.04 3.49", "C -0.09 -0.06 -2.38 → -0.18 -0.06 -2.58", "Si 0.03 -1.90 3.25 → -0.12 -1.83 3.12", "Si -1.63 0.98 3.25 → -1.66 0.87 3.10", "Si -3.38 -0.01 0.47 → -3.25 -0.07 0.59", "Si -3.32 -1.92 3.23 → -3.17 -1.82 3.11", "Si -1.69 -2.93 0.47 → -1.67 -2.76 0.58", "Si 2.97 1.71 -1.94 → 2.96 1.86 -2.00", "Si 1.58 -1.03 -1.97 → 1.30 -1.06 -2.14", "C 1.47 -2.74 2.48 → 1.49 -2.58 2.41", "Si 3.00 -1.85 3.12 → 3.07 -1.86 3.26", "Si -0.10 1.88 -1.97 → -0.13 1.73 -1.96", "Si -1.72 -1.00 -1.97 → -1.71 -0.98 -1.97", "Si 1.49 -2.77 0.59 → 1.42 -2.82 0.49", "Si -1.65 2.67 0.59 → -1.69 2.62 0.59", "Si 6.05 -0.08 0.59 → 6.04 -0.06 0.60", "Si 1.47 2.69 0.58 → 1.39 2.62 0.58", "C 1.42 2.60 2.47 → 1.46 2.61 2.50", "Si 4.51 -2.71 0.58 → 4.49 -2.75 0.58", "Si 4.48 2.59 0.58 → 4.51 2.57 0.62", "Si 4.50 0.81 3.12 → 4.62 0.89 3.23"]}, "run_times": ["r²SCAN single point, in the DFT code, 2 runs (97 atoms): 8 to 9 s each on 16 vCPUs (AMD EPYC).", "HSE06 single point, in the DFT code, 2 runs (97 atoms): 40 to 42 s each on 16 vCPUs (AMD EPYC).", "RPA+ single point on r²SCAN's orbitals, in the DFT code, 2 runs (97 atoms): 614 to 726 s each on 32 vCPUs (AMD EPYC).", "RPA+ single point on HSE06's orbitals, in the DFT code, 2 runs (97 atoms): 815 to 955 s each on 32 vCPUs (AMD EPYC)."]}